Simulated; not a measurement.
{"formula": "LaRhGa11", "space_group": "C2/m", "property": "relaxed structure and formation energy", "method": {"name": "r²SCAN", "program": "dft", "known_error": "On alloys and other crystals with few anions or none in our tests, it missed measured formation enthalpies by 0.05 eV per atom and volumes by 1.5% on average. Its competing phases and elements may have used any of our builds. Put on one zero, their energies agreed within 0.13 meV per atom in nine of ten, but about one magnetic run in fifty ended in another state."}, "notes": ["A learned potential took the relaxation's first steps, and DFT finished it. No distortion of lower symmetry was looked for, except any that an order of spins or orbitals brings, so the crystal may be unstable against one.", "The hull is built from a list of measured and predicted phases of these elements, in the same method. Most of those were relaxed by a learned potential and then loosely by DFT, which in a few left the potential's cell as it was.", "In our tests the cohesive energies of 22 transition metals missed by 0.4 eV per atom on average, and a compound carries its elements' errors in proportion.", "The states at the Fermi level are averaged over about 0.1 eV.", "A label such as Ga1 counts that element's sites, in the structure's order.", "The formation energy is relative to double hcp La, fcc Rh and α-Ga.", "Our list of phases has no other structure of this formula, so none was compared."], "structure": {"cell": {"a": 5.161, "b": 12.209, "c": 7.849, "beta": 108.28}, "sites": [["La", "2a", 0, 0, 0], ["Rh", "2d", 0, 0.5, 0.5], ["Ga", "2c", 0, 0, 0.5], ["Ga", "4e", 0.25, 0.25, 0], ["Ga", "8j", 0.1224, 0.3885, 0.2389], ["Ga", "8j", 0.2027, 0.1747, 0.3682]], "relaxed_in": "r²SCAN", "before_relaxation": {"source": "a calculated one from the Alexandria database", "space_group": "C2/m", "cell": {"a": 5.243, "b": 12.34, "c": 7.896, "beta": 108.35}, "sites": [["La", "2a", 0, 0, 0], ["Rh", "2d", 0, 0.5, 0.5], ["Ga", "2c", 0, 0, 0.5], ["Ga", "4e", 0.25, 0.25, 0], ["Ga", "8j", 0.1199, 0.3903, 0.233], ["Ga", "8j", 0.201, 0.1752, 0.3653]]}}, "values": {"formation_energy_eV_per_atom": -0.244, "energy_above_hull_meV_per_atom": 134, "cohesive_energy_eV_per_atom": 3.37, "band_gap_eV": 0.0, "states_at_fermi_level_per_eV_per_atom": 0.35, "unenhanced_sommerfeld_coefficient_mJ_per_K2_per_mol_of_atoms": 0.83, "density_g_per_cm3": 7.13, "volume_Å3_per_atom": 18.06, "magnetic_order": "none", "dimensions_of_bonding": 3, "is_polar": false, "nearest_neighbours_Å": {"Ga–Ga": 2.58, "Rh–Ga": 2.58, "La–Ga": 3.31}, "neighbours": {"La": "16 Ga at 3.31 to 3.48 Å", "Rh": "10 Ga (2 at 2.58, 4 at 2.64 and 4 at 2.70 Å)", "Ga1": "2 Rh at 2.58 Å and 8 Ga (4 at 2.71 and 4 at 2.72 Å)", "Ga2": "10 Ga at 2.58 to 3.23 Å and 2 La at 3.31 Å [distorted icosahedron]", "Ga3": "1 Rh at 2.70 Å, 8 Ga at 2.71 to 3.03 Å and 2 La at 3.38 and 3.45 Å", "Ga4": "1 Rh at 2.64 Å, 12 Ga at 2.70 to 3.37 Å and 1 La at 3.48 Å"}, "shortest_distances_of_other_pairs_Å": {"La–Rh": 3.96}, "lowest_mixture_of_other_formulas": [{"formula": "La2RhGa10", "space_group": "I4/mmm", "share_of_atoms": 0.5, "formation_energy_eV_per_atom": -0.608, "structure_is_by_analogy": true}, {"formula": "Ga", "share_of_atoms": 0.26}, {"formula": "Rh4Ga21", "space_group": "Cmce", "share_of_atoms": 0.24, "formation_energy_eV_per_atom": -0.308, "structure_is_from": "the Materials Project"}], "energy_above_that_mixture_meV_per_atom": 134}, "notes_on_the_results": {"notes": ["No moments survive from a start with parallel spins."]}, "run_times": {"relaxation_and_ground_state": ["The learned potential PET-MAD, first guess at the structure, which DFT may not use (13 atoms): 17 s on 4 vCPUs (AMD EPYC).", "r²SCAN single point, 2 runs (13 atoms): 30 s (160 k-points, light settings) and 34 s (45 k-points, spin-polarised) on 4 vCPUs (Intel Xeon).", "r²SCAN single point, 2 runs (13 atoms): 12 s (160 k-points, spin-polarised, light settings) and 18 s (375 k-points) on 16 vCPUs (Intel Xeon).", "r²SCAN relaxation, 2 runs (13 atoms): 33 s (375 k-points, 7 steps) and 39 s (192 k-points, 10 steps) on 16 vCPUs (Intel Xeon).", "r²SCAN single point with band energies (13 atoms, 192 k-points, bands at 294 k-points): 26 s on 16 vCPUs (Intel Xeon).", "Together these used 40 vCPU-minutes."]}}